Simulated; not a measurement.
{"formula": "Cs2LiGa3F12", "space_group": "R-3m", "property": "refractive index and optical absorption", "method": {"name": "r²SCAN by independent particles, moved to HSE06's gap, without excitons, local fields, phonons or spin–orbit coupling", "program": "dft", "known_error": "In our tests on 54 crystals with direct gaps over 1.2 eV, it missed the refractive index measured below the gap by 3% on average, while Abbe numbers were about a quarter too high, and absorption near the edge was often only half the measured."}, "notes": ["The onsets rest on HSE06's gap, which is too narrow in such halides, and leave out excitons, which lower a real edge and so take back part of that error. In our tests on five, that gap lay from 1.5 eV under the measured edge of absorption to 0.3 above it.", "The remaining notes are on the crystal's structure and ground state.", "The gap of a halide in r²SCAN is typically 25 to 35% too narrow, by our tests."], "structure": {"cell": {"a": 7.249, "c": 17.523}, "sites": [["Cs", "6c", 0, 0, 0.37], ["Li", "3a", 0, 0, 0], ["Ga", "9d", 0.5, 0, 0.5], ["F", "18h", 0.1281, 0.8719, 0.1872], ["F", "18h", 0.1338, 0.8662, 0.9346]], "relaxed_in": "r²SCAN", "starting_structure": "a calculated one from the Alexandria database"}, "values": {"refractive_index_at_long_wavelengths": 1.46, "electronic_permittivity": 2.13, "refractive_index_at_589_nm": 1.47, "refractive_index_at_589_nm_by_polarisation": {"across c": 1.46, "along c": 1.48}, "birefringence_at_long_wavelengths": 0.011, "birefringence_at_589_nm": 0.011, "abbe_number": 98, "onset_of_direct_absorption_at_1_per_μm_eV": 8.29, "onset_above_band_gap_eV": 0.25, "onset_of_direct_absorption_at_10_per_μm_eV": 9.09, "direct_absorption_at_589_nm_per_μm": 0, "efficiency_of_an_ideal_solar_cell_0.5_μm_thick_by_direct_absorption_percent": 0.0}, "ground_state": {"method": "r²SCAN", "program": "dft", "energy_above_hull_meV_per_atom": 0, "magnetic_order": "none"}, "notes_on_the_results": {"notes": ["Every transition is moved up by 1.45 eV, which makes the least direct gap 8.18 eV, as in HSE06. The band gap in HSE06 is 8.04 eV, and without phonons nothing is absorbed between the two.", "The transition across r²SCAN's least direct gap, at Γ, is forbidden or nearly so: its Kane energy 2|p|²/m is under 0.01 eV. The first transition at that point whose mean Kane energy is 1 eV or more lies 0.10 eV higher.", "Some polarisation reaches 1 per μm at 8.28 eV, and at 8.75 eV all of them do, a spread of 0.47 eV. By axis, it is first reached at 8.28 eV across c and 8.75 eV along c.", "Up to 15 eV, the mean ε₂, smoothed by 0.1 eV, has peaks of 1.1 at 11.8 eV, 1.5 at 12.8 eV and 1.6 at 14.4 eV."]}, "run_times": {"this_property": ["HSE06 single point with band energies (18 atoms, 3×3×3 k-mesh, bands at 4 k-points): 33 s on 16 vCPUs (Intel Xeon).", "r²SCAN single point with independent-particle optics (18 atoms, 4×4×4 k-mesh, 137 bands, k·p interpolation between the k-points): 58 s on 4 vCPUs (Intel Xeon).", "r²SCAN single point with independent-particle optics (18 atoms, 4×4×4 k-mesh, 1 k-point for the optics, 42 empty bands): 19 s on 4 vCPUs (Intel Xeon).", "Together these used 14 vCPU-minutes."]}}